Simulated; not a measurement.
{"formula": "CaMnBi2", "space_group": "P4/nmm", "property": "magnetic ground state among collinear orders", "method": {"name": "r²SCAN+rVV10", "program": "dft", "known_error": "On metals of V to Ni other than oxides and halides in our tests, it told rightly whether a magnet has a net moment or is an antiferromagnet in 82 of 96, made strong magnets' net moments 14% too large on average, and gave moments to 13 of 22 that have no magnetic order. Its competing phases and elements may have used one too. Put on one zero, their energies agreed within 0.13 meV per atom in nine of ten, but about one magnetic run in fifty ended in another state."}, "notes": ["The moments are spins alone, and a site's is that within a sphere whose radius is about 0.4 of its atom's shortest bond.", "The values with spin–orbit coupling rest on a further run, with no atom moved and the spins started along c. All the others leave it out.", "r²SCAN+rVV10 can give a metal moments that are too large, or that the real one lacks, and can choose the wrong order."], "caution": "Some of these results are doubtful; see the notes after them.", "values": {"magnetic_order": "antiferromagnetic", "kind_of_order_is_decided_in_this_method": true, "net_moment_μB_per_formula_unit": 0.0, "site_moments_μB": {"Mn": [4.23, -4.23]}, "with_spin_orbit": {"sizes_of_spin_moments_μB": {"Mn": 4.23}}, "without_it_on_the_same_k_points": {"sizes_of_spin_moments_μB": {"Mn": 4.23}}, "list_of_orders": [{"order": "the ground state's order (spins opposed in all of the Mn–Mn pairs at 3.18 Å, none at 4.50 Å and none at 11.01 Å)", "energy_meV_per_magnetic_atom": -247}, {"order": "spins opposed in all of the Mn–Mn pairs at 3.18 Å, none at 4.50 Å and all at 11.01 Å", "energy_meV_per_magnetic_atom": -244}, {"order": "spins opposed in half of the Mn–Mn pairs at 3.18 Å, all at 4.50 Å and all at 11.01 Å", "energy_meV_per_magnetic_atom": -186}, {"order": "spins opposed in half of the Mn–Mn pairs at 3.18 Å, all at 4.50 Å and none at 11.01 Å", "energy_meV_per_magnetic_atom": -184}, {"order": "parallel spins", "energy_meV_per_magnetic_atom": 0}]}, "structure": {"origin_choice": 2, "cell": {"a": 4.472, "c": 11.052}, "sites": [["Ca", "2c", 0.25, 0.25, 0.2696], ["Mn", "2a", 0.75, 0.25, 0], ["Bi", "2b", 0.75, 0.25, 0.5], ["Bi", "2c", 0.25, 0.25, 0.8404]], "relaxed_in": "r²SCAN+rVV10", "starting_structure": "a measured one from the Crystallography Open Database"}, "measured": ["The measured magnetic order is antiferromagnetic, with Néel-type layers stacked ferromagnetically along c, at 10 K, by neutron diffraction, on a powder (Guo et al., arXiv:1311.0308, 2013).", "The measured ordered moment of its Mn atoms is 3.73 μB, at 10 K, by neutron diffraction, on a powder (Guo et al., arXiv:1311.0308, 2013).", "A real order can be non-collinear, or repeat over a longer distance than any of the few arrangements that are calculated.", "An ordered moment that is measured by neutrons includes the orbital part, and in an antiferromagnet is lowered by zero-point fluctuations of the spins, while a calculated one is the spin within a sphere."], "ground_state": {"method": "r²SCAN+rVV10", "program": "dft", "energy_above_hull_meV_per_atom": 0}, "notes_on_the_results": {"notes": ["By their coarse meshes of k-points, the list's energies can be several meV off.", "Spins are opposed in all of the Mn–Mn pairs at 3.16 Å and in none at 4.47 Å. The spins form alternating (100) layers, 2.2 Å apart.", "This is the lowest state found from eight collinear starts. The list's distances and energies, per Mn, are from rougher runs with fewer k-points, on the structure relaxed from parallel spins. With the two compared states relaxed and with the full k-points, this state lies 264 meV per Mn below parallel spins. The list leaves out further states, from −148 up.", "Spin–orbit coupling takes the ground state's density of states at the Fermi level from 0.23 to 0.31 per eV per atom."]}}